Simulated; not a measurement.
{"formula": "Cs2NaInF6", "space_group": "Fm-3m", "property": "large polarons", "method": {"name": "r²SCAN, by Fröhlich's model and Feynman's solution of it, from the band masses, the Born charges and the vibrations at Γ", "program": "dft", "known_error": "In our tests on six simple semiconductors and halides, the electrons' coupling lay within 20% of the value that follows from measurements in five (listed by Devreese, arXiv:cond-mat/0004497) and was half of it in CuCl (whose measured phonon we took from memory), and holes, edges of d or f bands and compounds of Pb, Bi or Po weren't tested."}, "notes": ["Spin–orbit coupling is left out. Where an edge is made of the levels of In, other than s levels, it can change that carrier's mass severalfold, and the other values change with the mass.", "Masses are in electron masses, at the polar phonons' energy from each band edge, and α is the Fröhlich coupling. The model leaves out short-range forces, which can trap a carrier whatever its α.", "Here k is in the reciprocal vectors of the cell that is given.", "The remaining notes are on the crystal's structure and ground state.", "The gap of a halide in r²SCAN is typically 25 to 35% too narrow, by our tests."], "structure": {"cell": {"a": 8.885}, "sites": [["Cs", "8c", 0.25, 0.25, 0.25], ["Na", "4a", 0, 0, 0], ["In", "4b", 0.5, 0.5, 0.5], ["F", "24e", 0.2644, 0, 0]], "relaxed_in": "r²SCAN", "starting_structure": "a measured one from the Crystallography Open Database"}, "values": {"electron_frohlich_coupling": 4.32, "electron_polaron_binding_meV": 165, "electron_polaron_mass_m_e": 1.7, "hole_frohlich_coupling": null, "hole_polaron_binding_meV": null, "hole_polaron_mass_m_e": null, "mean_longitudinal_polar_phonon_meV": 36}, "ground_state": {"method": "r²SCAN", "program": "dft", "energy_above_hull_meV_per_atom": 0, "magnetic_order": "none"}, "notes_on_the_results": {"notes": ["ε∞ is 2.27 and ε₀ is 6.52, and 1/ε∞ − 1/ε₀, as a mean over directions, is 0.288. The longitudinal polar modes that screen most lie between 24 and 58 meV.", "Electrons, at Γ: the conductivity mass is 0.57, and α uses ⟨√m⟩² = 0.57. Summed over the polar modes, α is 4.32, and with a mean phonon of 36 meV the length √(ħ/2mω) is 13.7 Å. The polaron is bound by 165 meV, and its mass is 1.7.", "Holes, at a point near k = (0.48, 0.48, 0.1): the conductivity mass is 7.1, and α uses ⟨√m⟩² = 12. Summed over the polar modes, α is 19.46, and with a mean phonon of 36 meV the length √(ħ/2mω) is 3.0 Å. The polaron is bound by 1540 meV, and its mass is 29000. With the band's anisotropy, the coupling adds to the polaron's mass, to first order, as α = 25.22 would in a round band. By direction and band, the masses run from about 2.1 to 68 or more, so one mass stands for them only roughly. The polaron's binding and mass are unsure, since so strongly coupled a carrier may well trap itself and hop, which a large polaron's model doesn't describe. None of these numbers for the holes counts as a value, since in some directions their band turns back short of the energy at which its mass is fitted, so that the fitted masses jump from one direction to the next.", "Each band within 0.12 eV of an edge is calculated out to 0.4 Å⁻¹ from it, and interpolated smoothly between the calculated directions. The conductivity mass is from the carriers' mean squared speed in those bands, by Boltzmann's weights. Their kT is set to two fifths of the phonons' energy, so that a parabolic band's current would be carried at that energy.", "For the coupling and the range of masses, a band is taken as a parabola in each direction, which understates α and the polaron's mass where it flattens further out. Where it doesn't reach the phonons' energy, the parabola is fitted where it comes nearest to that, and is rough. In the coupling, a split-off band counts by its Boltzmann factor at 300 K, or is left out if it's over 0.04 eV away and flat in some direction. A polaron's mass is the conductivity mass times the factor that Feynman's whole solution gives for the ellipsoid that best fits its band."]}, "run_times": {"this_property": ["r²SCAN DFPT Γ-point phonons, permittivity and Born charges with their ground state (10 atoms, 4×4×4 k-mesh, further k-points of its own for the field's response): 31 s on 4 vCPUs (Intel Xeon 6975P-C).", "r²SCAN single point with band energies, 2 runs (10 atoms, 4×4×4 k-mesh): 5 s (bands at 1 k-point) and 9 s (bands at 49 k-points) on 4 vCPUs (AMD EPYC).", "r²SCAN single point with band energies (10 atoms, 4×4×4 k-mesh, bands at 204 k-points): 7 s on 16 vCPUs (AMD EPYC).", "Together these used 4.9 vCPU-minutes."]}}